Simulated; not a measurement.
{"formula": "Ba2Y2O5", "space_group": "C2/m", "property": "effective masses", "method": {"name": "r²SCAN without spin–orbit coupling or phonons, as the bare bands' conductivity masses, averaged over each edge's carriers at 300 K", "program": "The DFT code and BoltzTraP2 26.3.1", "known_error": "In our tests against HSE06 with spin–orbit coupling, r²SCAN's mean masses were 8% off for the electrons of 12 semiconductors and 13% off for the holes of nine, which were mostly too light."}, "notes": ["A carrier's mass is the harmonic mean over directions.", "The distance to the next band is the least at one k-point, among the states within 0.1 eV of the edge.", "Coordinates of k are in the reciprocal axes of the conventional cell.", "The remaining notes are on the crystal's structure and ground state.", "The gap in r²SCAN is typically 20 to 30% too narrow, by our tests."], "caution": "The crystal's structure or ground state is in some doubt; see the notes after the results.", "values": {"electron_mass_mₑ": 0.74, "electron_masses_by_direction_mₑ": {"at 6° from a": 0.58, "along b": 0.76, "at 6° from the normal to the ab plane": 0.97}, "electron_density_of_states_mass_mₑ": 1.2, "effective_density_of_conduction_states_at_300_K_per_cm3": 3.2e+19, "conduction_bottom_at": "near k = (1, 0.33, 0)", "distance_to_the_next_conduction_band_eV": 1.53, "hole_mass_mₑ": 1.5, "hole_masses_by_direction_mₑ": {"at 4° from c": 0.61, "along b": 5.0, "at 4° from the normal to the bc plane": 6.2}, "hole_density_of_states_mass_mₑ": 2.5, "effective_density_of_valence_states_at_300_K_per_cm3": 1e+20, "valence_top_at": "zone-boundary point k = (1, 0, 0)", "distance_to_the_next_valence_band_eV": 0.37}, "structure": {"cell": {"a": 12.346, "b": 4.299, "c": 7.082, "beta": 123.71}, "sites": [["Ba", "4i", 0.3702, 0, 0.0214], ["Y", "4i", 0.1125, 0, 0.4132], ["O", "2a", 0, 0, 0], ["O", "4i", 0.1133, 0, 0.7265], ["O", "4i", 0.3442, 0, 0.6188]], "relaxed_in": "r²SCAN", "starting_structure": "a calculated one from the Alexandria database"}, "ground_state": {"method": "r²SCAN", "program": "dft", "energy_above_hull_meV_per_atom": 56, "magnetic_order": "none"}, "notes_on_the_results": {"notes": ["The remaining notes are on the crystal's structure and ground state.", "Another structure of this formula, one built by analogy in space group Pbam, lies 5 meV per atom below the crystal."]}, "run_times": {"this_property": ["r²SCAN single point with band energies (9 atoms, 72 k-points, bands at 94 k-points): 11 s on 4 vCPUs (AMD EPYC).", "r²SCAN single point with band energies, 4 runs (9 atoms, 72 k-points): from 8 s to 13 s (both of those: bands at 320 k-points) on 16 vCPUs (AMD EPYC), summing to 42 s.", "BoltzTraP2, band interpolation and Boltzmann transport (9 atoms, 3 bands, 598 irreducible k-points): 6 s on 4 vCPUs (AMD EPYC).", "Together these used 12 vCPU-minutes."]}}